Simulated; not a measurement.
{"formula": "HfTiIr2As2", "space_group": "Pm", "property": "electric field gradients and quadrupole couplings", "method": {"name": "r²SCAN", "program": "dft", "known_error": "These runs use's own PAW data, which differ from the ground state's."}, "notes": ["The gradients are for atoms at rest. Vzz is the tensor's principal value of largest size. A coupling is the size of eQVzz/h, for the isotope's tabulated quadrupole moment Q (Stone, IAEA, INDC(NDS)-0833, 2021). A site's number counts its element's sites in the structure's order.", "Spin–orbit coupling is left out, which can move the gradients at and beside Hf and Ir. In our tests it moved some heavy elements' by next to nothing, and Bi's in Bi₂Se₃ by over half.", "The remaining notes are on the crystal's structure and ground state.", "The ground state's band edges weren't searched for again with spin–orbit coupling, so its gap with that may be too wide. The ground state's two gaps alone don't show whether spin–orbit coupling has inverted the bands.", "With spin–orbit coupling a gap in r²SCAN is usually too narrow, unless the bands are inverted, so it needn't be nearer the real one than the gap without."], "caution": "Some of these results are doubtful; see the notes after them.", "structure": {"cell": {"a": 8.488, "b": 4.245, "c": 12.725, "beta": 109.46}, "sites": [["Hf", "1a", 0, 0, 0], ["Hf", "1a", 0.2513, 0, 0.4964], ["Hf", "1a", 0.5029, 0, 0.9988], ["Hf", "1b", 0.1235, 0.5, 0.746], ["Ti", "1a", 0.7471, 0, 0.4947], ["Ti", "1b", 0.3776, 0.5, 0.2488], ["Ti", "1b", 0.6259, 0.5, 0.7447], ["Ti", "1b", 0.875, 0.5, 0.2501], ["Ir", "1a", 0.1875, 0, 0.8736], ["Ir", "1a", 0.442, 0, 0.3694], ["Ir", "1a", 0.6865, 0, 0.8666], ["Ir", "1a", 0.9314, 0, 0.3714], ["Ir", "1b", 0.0656, 0.5, 0.1306], ["Ir", "1b", 0.3212, 0.5, 0.6243], ["Ir", "1b", 0.5674, 0.5, 0.1288], ["Ir", "1b", 0.8047, 0.5, 0.6169], ["As", "1a", 0.1262, 0, 0.2507], ["As", "1a", 0.3776, 0, 0.7474], ["As", "1a", 0.6267, 0, 0.2486], ["As", "1a", 0.871, 0, 0.7428], ["As", "1b", 0.2522, 0.5, 0.0022], ["As", "1b", 0.5006, 0.5, 0.4936], ["As", "1b", 0.7512, 0.5, 0.9977], ["As", "1b", 0.9971, 0.5, 0.4958]], "relaxed_in": "r²SCAN", "starting_structure": "a calculated one from the Open Quantum Materials Database"}, "values": {"sites": {"Hf1": {"Vzz_1e21_V_per_m2": -2.03, "asymmetry": 0.31, "isotope": "177Hf", "quadrupole_coupling_size_MHz": 165, "highest_NQR_line_MHz": 35.0}, "Hf2": {"Vzz_1e21_V_per_m2": -2.1, "asymmetry": 0.07, "isotope": "177Hf", "quadrupole_coupling_size_MHz": 171, "highest_NQR_line_MHz": 36.6}, "Hf3": {"Vzz_1e21_V_per_m2": -2.78, "asymmetry": 0.49, "isotope": "177Hf", "quadrupole_coupling_size_MHz": 226, "highest_NQR_line_MHz": 47.3}, "Hf4": {"Vzz_1e21_V_per_m2": 1.49, "asymmetry": 0.58, "isotope": "177Hf", "quadrupole_coupling_size_MHz": 122, "highest_NQR_line_MHz": 25.1}, "Ti1": {"Vzz_1e21_V_per_m2": -0.28, "asymmetry": 0.91, "isotope": "49Ti", "quadrupole_coupling_size_MHz": 1.64, "highest_NQR_line_MHz": 0.321}, "Ti2": {"Vzz_1e21_V_per_m2": 0.52, "asymmetry": 0.48, "isotope": "49Ti", "quadrupole_coupling_size_MHz": 3.13, "highest_NQR_line_MHz": 0.656}, "Ti3": {"Vzz_1e21_V_per_m2": 0.28, "asymmetry": 0.84, "isotope": "49Ti", "quadrupole_coupling_size_MHz": 1.65, "highest_NQR_line_MHz": 0.328}, "Ti4": {"Vzz_1e21_V_per_m2": 0.63, "asymmetry": 0.39, "isotope": "49Ti", "quadrupole_coupling_size_MHz": 3.79, "highest_NQR_line_MHz": 0.799}, "Ir1": {"Vzz_1e21_V_per_m2": -1.12, "asymmetry": 0.36, "Vzz_axis": "along its bonds to As and Hf", "isotope": "191Ir", "quadrupole_coupling_size_MHz": 22.1, "highest_NQR_line_MHz": 11.3}, "Ir2": {"Vzz_1e21_V_per_m2": -7.92, "asymmetry": 0.0, "Vzz_axis": "along its bonds to As and Hf", "isotope": "191Ir", "quadrupole_coupling_size_MHz": 156, "highest_NQR_line_MHz": 78.2}, "Ir3": {"Vzz_1e21_V_per_m2": -10.4, "asymmetry": 0.84, "Vzz_axis": "along a", "isotope": "191Ir", "quadrupole_coupling_size_MHz": 204, "highest_NQR_line_MHz": 114}, "Ir4": {"Vzz_1e21_V_per_m2": -8.11, "asymmetry": 0.07, "Vzz_axis": "along its bonds to As and Hf", "isotope": "191Ir", "quadrupole_coupling_size_MHz": 160, "highest_NQR_line_MHz": 80.1}, "Ir5": {"Vzz_1e21_V_per_m2": -10.2, "asymmetry": 0.86, "Vzz_axis": "along b", "isotope": "191Ir", "quadrupole_coupling_size_MHz": 202, "highest_NQR_line_MHz": 113}, "Ir6": {"Vzz_1e21_V_per_m2": 10.4, "asymmetry": 0.16, "Vzz_axis": "along its bonds to As and Ti", "isotope": "191Ir", "quadrupole_coupling_size_MHz": 206, "highest_NQR_line_MHz": 103}, "Ir7": {"Vzz_1e21_V_per_m2": -10.7, "asymmetry": 0.85, "Vzz_axis": "along b", "isotope": "191Ir", "quadrupole_coupling_size_MHz": 211, "highest_NQR_line_MHz": 117}, "Ir8": {"Vzz_1e21_V_per_m2": -7.54, "asymmetry": 0.06, "Vzz_axis": "along its bonds to As and Hf", "isotope": "191Ir", "quadrupole_coupling_size_MHz": 149, "highest_NQR_line_MHz": 74.4}, "As1": {"Vzz_1e21_V_per_m2": -1.91, "asymmetry": 0.98, "isotope": "75As", "quadrupole_coupling_size_MHz": 14.4, "highest_NQR_line_MHz": 8.25}, "As2": {"Vzz_1e21_V_per_m2": -1.42, "asymmetry": 0.68, "isotope": "75As", "quadrupole_coupling_size_MHz": 10.7, "highest_NQR_line_MHz": 5.74}, "As3": {"Vzz_1e21_V_per_m2": 0.96, "asymmetry": 0.74, "isotope": "75As", "quadrupole_coupling_size_MHz": 7.24, "highest_NQR_line_MHz": 3.94}, "As4": {"Vzz_1e21_V_per_m2": 1.56, "asymmetry": 0.8, "isotope": "75As", "quadrupole_coupling_size_MHz": 11.8, "highest_NQR_line_MHz": 6.47}, "As5": {"Vzz_1e21_V_per_m2": 0.82, "asymmetry": 0.5, "isotope": "75As", "quadrupole_coupling_size_MHz": 6.15, "highest_NQR_line_MHz": 3.2}, "As6": {"Vzz_1e21_V_per_m2": -1.56, "asymmetry": 0.35, "isotope": "75As", "quadrupole_coupling_size_MHz": 11.7, "highest_NQR_line_MHz": 5.97}, "As7": {"Vzz_1e21_V_per_m2": 2.17, "asymmetry": 0.06, "isotope": "75As", "quadrupole_coupling_size_MHz": 16.3, "highest_NQR_line_MHz": 8.17}, "As8": {"Vzz_1e21_V_per_m2": 1.84, "asymmetry": 0.51, "isotope": "75As", "quadrupole_coupling_size_MHz": 13.8, "highest_NQR_line_MHz": 7.21}}}, "ground_state": {"method": "r²SCAN", "program": "dft", "energy_above_hull_meV_per_atom": 9, "magnetic_order": "none"}, "notes_on_the_results": {"notes": ["By Löwdin's projections in the DFT code, Ir3's d orbitals hold 8.10 electrons, and dxy + dx²−y² − (dxz + dyz)/2 − dz² is −0.02, with z along the axis of Vzz; Ir6's d orbitals hold 8.08 electrons, and dxy + dx²−y² − (dxz + dyz)/2 − dz² is +0.02, with z along the axis of Vzz; Ir7's d orbitals hold 8.09 electrons, and dxy + dx²−y² − (dxz + dyz)/2 − dz² is −0.02, with z along the axis of Vzz. These counts move charge from anions to cations, so they compare only between sites with like neighbours, and to about 0.03 electron. A positive imbalance makes Vzz more positive, but uneven p orbitals, which aren't counted, often outweigh it.", "The gradient at Ir1, Ir2, Ir3, Ir4, Ir5, Ir6, Ir7 and Ir8 is less sure than the known error says.", "Where the asymmetry is near 1, Vzz's sign and axis say little.", "The remaining notes are on the crystal's structure and ground state.", "In r²SCAN, a gap as narrow as this crystal's is often half the real one, or less."]}, "run_times": {"this_property": ["r²SCAN single point with electric field gradients (24 atoms, 100 k-points): 4.8 min on 4 vCPUs (Intel Xeon).", "r²SCAN single point (24 atoms, 100 k-points): 2.2 min on 16 vCPUs (Intel Xeon).", "Together these used 54 vCPU-minutes."]}}